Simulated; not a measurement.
{"formula": "Mg3HgSe4", "space_group": "Pmn2_1", "property": "point defect", "of": {"defect": "interstitial Se"}, "method": {"name": "HSE06 supercell at one k-point, with the atoms held where r²SCAN+rVV10 left them after a search in PBEsol, and corrected for its size", "program": "VASP 6.6.1, with our DFT code for the band gap and the permittivities, and pydefect 0.10.1 for the correction", "known_error": "This sort of defect wasn't checked systematically, but donors' levels deeper than 0.1 eV were 0.3 eV from measured ones on average, and anion vacancies' 0.5 eV."}, "notes": ["Charges from +4 to −2 were calculated, in a supercell of 48 atoms whose images lie 10.1 Å apart. There, at one mean-value k-point, away from Γ, VASP relaxed 23 defect structures with PBEsol, and then, with r²SCAN+rVV10, the best at each charge that the defect held. A relaxation stops, often at its first step in the second functional, once it is predicted to gain under 4 meV more in the first or 8 meV in the second, and that gain is counted. One that runs out of steps may have up to 50 meV left. The size correction (after Kumagai and Oba) uses a static permittivity of 8.5 to 9.2 by axis.", "Only its likeliest places were calculated, so a lower one may have been missed. Only the nearest neighbours are listed, so longer bonds may be left out.", "The remaining notes are on the crystal's structure and ground state.", "The gap in r²SCAN+rVV10 is typically 20 to 30% too narrow, by our tests."], "caution": "Some of these results are doubtful; see the notes after them.", "structure": {"cell": {"a": 8.466, "b": 7.33, "c": 6.896}, "sites": [["Mg", "2a", 0, 0.1674, 0], ["Mg", "4b", 0.2496, 0.3337, 0.4996], ["Hg", "2a", 0, 0.833, 0.5028], ["Se", "2a", 0, 0.1767, 0.372], ["Se", "2a", 0, 0.8342, 0.8905], ["Se", "4b", 0.2425, 0.3378, 0.8718]], "relaxed_in": "r²SCAN+rVV10", "starting_structure": "a calculated one from the Alexandria database"}, "values": {"host_band_gap_eV": 2.57, "stable_charges": [2, 0], "transition_levels": [{"charges": "+2/0", "above_valence_band_eV": 0.59, "below_conduction_band_eV": 1.98}]}, "ground_state": {"method": "r²SCAN+rVV10", "program": "our DFT code", "energy_above_hull_meV_per_atom": 30, "magnetic_order": "none"}, "notes_on_the_results": {"notes": ["VASP then ran HSE06 on eight of the defect's structures and on the perfect cell, with the atoms held. Those are the states that were stable in r²SCAN or might become so, and the hybrid hasn't tested any other charge. The valence-band top is the perfect cell's highest level, moved by r²SCAN's step from its k-point to the true top, and the gap of 2.6 eV is HSE06's by our DFT code. These values leave out spin–orbit coupling, which narrows the ground state's gap by 0.10 eV.", "As the Fermi level rises through the gap, the defect's charge goes from +2 to 0. (+2/0) lies 0.59 eV above the valence-band top and 1.98 eV below the conduction-band bottom. It takes more than one electron at once (negative U), and there the charge +1 lies 0.13 eV higher. No negative state was found to be stable in the gap (though the crossing (0/−2) lies only 0.08 eV inside the conduction band).", "Counting from the valence-band top, the study from r²SCAN+rVV10's energies, in the same gap, has (+2/0) at 0.50 eV; (0/−2) at 2.53 eV.", "At a charge of 0, it has 1 Se at 2.41 Å and 3 Mg at 2.52 to 2.69 Å, and one Se atom has moved 1.3 Å away from it. At a charge of +2, it has 2 Se at 2.39 to 2.43 Å and 1 Hg at 2.80 Å, and one Se atom has moved 0.9 Å away from it.", "At a charge of +4 at least one starting structure didn't settle, or rearranged the whole cell, and is left out.", "HSE06 often makes so wide a gap too narrow, by a few tenths of an eV or, in the widest, by over 2 eV, so levels may lie further from one edge or both than is given, and one just inside the true gap may be missed."]}, "run_times": {"this_property": ["Our DFT code, r²SCAN single point, 2 runs (16 atoms): 12 s (24 k-points) and 42 s (96 k-points) on 4 vCPUs (AMD EPYC).", "Our DFT code, r²SCAN single point with band energies (16 atoms, 24 k-points, bands at 54 k-points): 20 s on 16 vCPUs (AMD EPYC).", "Our DFT code, r²SCAN single point with band energies, 2 runs (16 atoms): 24 s (24 k-points, bands at 9 k-points) and 34 s (54 k-points, bands at 4 k-points) on 4 vCPUs (AMD EPYC).", "Our DFT code, HSE06 single point with band energies (16 atoms, 36 k-points, bands at 1 k-point): 3.1 min on 16 vCPUs (AMD EPYC).", "Our DFT code, r²SCAN DFPT Γ-point phonons, permittivity and Born charges with their ground state (16 atoms, 36 k-points, further k-points of its own for the field's response): 2.1 min on 16 vCPUs (AMD EPYC).", "pydefect, finite-size charge corrections, 38 runs: 2 to 6 s each on 4 vCPUs (AMD EPYC), summing to 1.9 min.", "Its runs, timed or not, include those on the perfect crystal, and the semilocal search for the defect's structures."]}}